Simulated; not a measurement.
{"formula": "SrPdZn2Ga", "space_group": "Imm2", "property": "relaxed structure and formation energy", "method": {"name": "r²SCAN", "program": "our DFT code", "known_error": "On alloys and other crystals with few anions or none in our tests, it missed measured formation enthalpies by 0.05 eV per atom and volumes by 1.5% on average. Its competing phases and elements may have used any of our builds. Put on one zero, their energies agreed within 0.13 meV per atom in nine of ten, but about one magnetic run in fifty ended in another state."}, "notes": ["A learned potential took the relaxation's first steps, and DFT finished it. No distortion of lower symmetry was looked for, except any that an order of spins or orbitals brings, so the crystal may be unstable against one.", "The hull is built from a list of measured and predicted phases of these elements, in the same method. Most of those were relaxed by a learned potential and then loosely by DFT, which in a few left the potential's cell as it was.", "In our tests the cohesive energies of 22 transition metals missed by 0.4 eV per atom on average, and a compound carries its elements' errors in proportion.", "The states at the Fermi level are averaged over about 0.1 eV.", "A label such as Zn1 counts that element's sites, in the structure's order.", "Our list of phases has no other structure of this formula, so none was compared."], "values": {"formation_energy_eV_per_atom": -0.477, "energy_above_hull_meV_per_atom": 57, "cohesive_energy_eV_per_atom": 2.81, "band_gap_eV": 0.0, "states_at_fermi_level_per_eV_per_atom": 0.37, "unenhanced_sommerfeld_coefficient_mJ_per_K2_per_mol_of_atoms": 0.87, "density_g_per_cm3": 6.54, "volume_Å3_per_atom": 20.05, "magnetic_order": "none", "dimensions_of_bonding": 3, "is_polar": true, "nearest_neighbours_Å": {"Pd–Ga": 2.52, "Zn–Ga": 2.54, "Zn–Zn": 2.54, "Sr–Pd": 3.35}, "neighbours": {"Sr": "4 Pd (2 at 3.35 and 2 at 3.40 Å), 8 Zn (2 at 3.37, 2 at 3.38 and 4 at 3.40 Å) and 4 Ga at 3.40 Å", "Pd": "2 Ga at 2.52 Å, 2 Zn at 2.56 Å and 4 Sr (2 at 3.35 and 2 at 3.40 Å) [4 more Zn at 3.14 Å]", "Zn1": "2 Zn at 2.54 Å, 2 Pd at 2.56 Å, 1 Ga at 2.61 Å and 4 Sr at 3.40 Å", "Zn2": "2 Ga at 2.54 Å, 2 Zn at 2.54 Å, 4 Pd at 3.14 Å and 4 Sr (2 at 3.37 and 2 at 3.38 Å) [distorted cuboctahedron]", "Ga": "2 Pd at 2.52 Å, 3 Zn (2 at 2.54 and 1 at 2.61 Å) and 4 Sr at 3.40 Å"}, "lowest_mixture_of_other_formulas": [{"formula": "SrPd2Zn3", "space_group": "P6/mmm", "share_of_atoms": 0.538, "formation_energy_eV_per_atom": -0.561, "structure_is_by_analogy": true}, {"formula": "SrGa2", "space_group": "P6/mmm", "share_of_atoms": 0.28, "formation_energy_eV_per_atom": -0.602, "structure_is_from": "the Materials Project"}, {"formula": "Sr4Zn51", "space_group": "R-3", "share_of_atoms": 0.141, "formation_energy_eV_per_atom": -0.219, "structure_is_from": "the Materials Project"}, {"formula": "SrPd3Ga2", "space_group": "P6/mmm", "share_of_atoms": 0.041, "formation_energy_eV_per_atom": -0.812, "structure_is_from": "OQMD"}], "energy_above_that_mixture_meV_per_atom": 57}, "structure": {"cell": {"a": 4.436, "b": 4.439, "c": 10.181}, "sites": [["Sr", "2a", 0, 0, 0], ["Pd", "2b", 0, 0.5, 0.247], ["Zn", "2a", 0, 0, 0.3719], ["Zn", "2b", 0, 0.5, 0.7498], ["Ga", "2a", 0, 0, 0.6287]], "relaxed_in": "r²SCAN", "before_relaxation": {"source": "a calculated one from the Alexandria database", "space_group": "Imm2", "cell": {"a": 4.429, "b": 4.517, "c": 10.346}, "sites": [["Sr", "2a", 0, 0, 0], ["Pd", "2b", 0, 0.5, 0.249], ["Zn", "2a", 0, 0, 0.374], ["Zn", "2b", 0, 0.5, 0.7488], ["Ga", "2a", 0, 0, 0.6278]]}}, "repeats": [{"of": "relaxation and ground state", "report": ["VASP relaxed SrPdZn₂Ga again in r²SCAN, from our DFT code's structure but with its own starting spins, with VASP's own PAW files and energies of the elements. Our DFT code's values are in brackets.", "It has space group Imm2, with a = 4.436 Å (4.436 Å), b = 4.430 Å (4.439 Å), c = 10.209 Å (10.181 Å), and no atom shifted by more than 0.003 Å within the cell.", "Formation energy: −0.478 eV per atom (−0.477).", "Volume: 20.06 Å³ per atom (20.05).", "Gap: 0.00 eV (0.00)."], "run_times": {"this_calculation": ["The learned potential PET-OMat, finite-difference Hessian to precondition DFT's relaxation, 2 runs (5 atoms): 7 s each on 4 vCPUs (Intel Xeon)."]}}], "notes_on_the_results": {"notes": ["The formation energy is relative to fcc Sr (ferromagnetic in r²SCAN, unlike the real metal; the moments lower that metal by about 8 meV per Sr atom), fcc Pd (ferromagnetic in r²SCAN, unlike the real metal; the moments lower that metal by about 10 meV per Pd atom), hcp Zn and α-Ga.", "No lower state came from starting with parallel spins."]}, "run_times": {"relaxation_and_ground_state": ["The learned potential PET-MAD, first guess at the structure, which DFT may not use (5 atoms): 12 s on 4 vCPUs (Intel Xeon).", "Our DFT code, r²SCAN single point, 5 runs (5 atoms): from 9 s (96 k-points, spin-polarised) to 20 s (864 k-points) on 4 vCPUs (AMD EPYC), summing to 70 s.", "Our DFT code, r²SCAN relaxation (5 atoms, 432 k-points, 5 steps): 21 s on 4 vCPUs (AMD EPYC).", "Our DFT code, r²SCAN relaxation (5 atoms, 864 k-points, 5 steps): 11 s on 16 vCPUs (AMD EPYC).", "Our DFT code, r²SCAN single point with band energies (5 atoms, 480 k-points, bands at 348 k-points): 25 s on 4 vCPUs (AMD EPYC).", "Together these used 11 vCPU-minutes."]}}